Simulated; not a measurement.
{"fragment": "SiH3", "formula": "SiH3", "covered_by": "I*, 7 in the cell, or 6.2 a nm²", "face": "Mo(110)", "about": "Part of a network of reactions for the thermal atomic layer deposition of Mo on itself. The slab was cut from the crystal at rev-vdW-DF2's lattice (a = 3.149 Å), and is 6.7 Å thick, with its lowest 50% of atoms held. In rev-vdW-DF2's tests of this slab with Cl, CO and an adatom, a finer k-mesh than the energies' moved an energy of adsorption by up to 0.03 eV (1.5%), a wider cell (where the site was the same) by 0.02 eV (0.8%), and more held layers by 0.02 eV (0.9%), where the percentages are of those energies' mean size. ", "method": "Plane-wave PAW DFT in our DFT code. rev-vdW-DF2 made the structures and vibrations, from starts that learned potentials proposed, and r²SCAN+rVV10, optB88-vdW and RPBE are single points on those structures. optB88-vdW is close kin to rev-vdW-DF2, so their agreement shows little. RPBE has no dispersion, so it binds large fragments too weakly, to the slab and to each other. A star marks what is adsorbed. Energies are electronic, with no zero-point energy unless they say so. PET-MAD ran with D3 dispersion. The slab is Mo64, with its lowest 32 atoms held, in a cell of 1.12 nm² by 22.5 Å, with a dipole correction. Its k-mesh is 2×2 shifted for structures and 3×3 for energies, which are extrapolated from a Gaussian smearing of 0.2 eV. Each energy had a search for lower electronic states. rev-vdW-DF2's also tested for a magnet, and the other methods have spin only where it found one. In a bond or a structure the slab's atoms are marked (s) and the layer's (l), and z is from the slab's highest atom under the layer alone. Atoms count as bonded within 1.22 times the sum of their covalent radii plus 0.1 Å, and hollows of different stacking aren't told apart. Wavenumbers are with the slab held still, so by the reduced mass the stretch of a bond to one of its atoms is too low, by up to about half where that atom is much the lighter. The layer is held still too, so the stretch of a heavy atom's bond to one of its light atoms can be several times too low. The layer's copies are spectators, and whatever the equation names is added to them. Every structure has that same count, which stay whole on the slab but are arranged anew, and its energy is taken against the layer alone, as its own search arranged it, which needn't be the lowest way. What is added can squeeze the spectators into the rest of a small cell, which can cost more than on a wide face at this coverage. Only a metal atom that is added, bare or in a complex, may bond to spectators, and not if one of its ligands is their like. Any other bond to one counts as another species, and so as another step. Whether such a layer would form, or last at a process's temperature, isn't tested here.", "the_layer_alone_in_rev-vdW-DF2": {"copies_by_their_bonds": {"I to 3 Mo": 6, "I to 4 Mo": 1}}, "known_errors": ["Against 9 binding energies of H, O and small molecules on Ru, Rh and Ir, derived from measurements, the mean absolute error was 0.33 eV (29% of the mean size) in rev-vdW-DF2, 0.49 (43%) in r²SCAN+rVV10, 0.33 (29%) in optB88-vdW and 0.29 (25%) in RPBE. In rev-vdW-DF2, all of them were too strong. RPBE's error is mostly that of NH₃ and two alkanes, which it binds too weakly or not at all. In rev-vdW-DF2, 7 differences between them of over 0.2 eV (0.61 on average) were 25% off, and 100% had the right sign. So rev-vdW-DF2 missed our pass mark (0.2 eV and 25%, with differences under 50% off and 85% right in sign). Trends between faces are barely tested. No measured case had a halogen, a precursor or a large ligand, or was on Mo or a compound.", "That check is of clean faces. Among spectators only two values were checked, water's binding among O on Ru and CO's barrier to burning among O on Rh (with 0.44 of a layer, against the measured 0.5), and the mean absolute error was 0.18 eV (20% of the mean size) in rev-vdW-DF2, 0.33 (37%) in r²SCAN+rVV10, 0.18 (21%) in optB88-vdW and 0.27 (30%) in RPBE. These are too few for a pass.", "A lower arrangement may exist. A fragment that is no step's reactant has seldom had such a start.", "Of 161 random states and tops on covered faces, a search twice as long from another seed found one lower by over 0.1 eV for 29 (18%), by 1.12 eV at most, and only a higher one for 25. It found one for 1 of the 2 that had none.", "In 14 random cases with no spin in the narrower cells, VASP's r²SCAN+rVV10 gave the saddles' heights over their two ends within 0.008 eV of this program's on average (1.0% of their mean size), and 0.04 eV at worst."], "search": "The learned potential PET-MAD relaxed 72 starts, and then 32 changes to the lowest. Some were set aside, as it bonded to a spectator (29 starts); it broke up (25 starts). Another learned potential relaxed the lowest again. DFT relaxed 2 of the proposed structures.", "reaction": "SiH4(g) → SiH3* + 0.5 H2(g)", "its_energy_eV": {"covered": {"rev-vdW-DF2": -0.82, "r²SCAN+rVV10": -0.86, "optB88-vdW": -0.7, "RPBE": 0.01, "range": "0.87 eV, 146% of their mean size (0.16 eV without RPBE)", "signs": "too near zero to tell"}, "clean": {"rev-vdW-DF2": -2.11, "r²SCAN+rVV10": -2.36, "optB88-vdW": -1.95, "RPBE": -1.61}}, "rise_from_the_clean_face_eV": {"rev-vdW-DF2": 1.29, "r²SCAN+rVV10": 1.5, "optB88-vdW": 1.25, "RPBE": 1.61, "range": "0.36 eV, 25% of their mean size (0.25 eV without RPBE)", "signs": "agree"}, "in_rev-vdW-DF2": {"bonded": "Si to 2 Mo; H to 1 Mo", "bonded_on_the_clean_face": "Si to 3 Mo; H to 1 Mo (×2)", "bonds_to_the_slab_Å": {"Si1–Mo(s)": [2.57, 2.6], "H2–Mo(s)": [1.9]}, "own_bonds_Å": {"Si1–H2": 1.63, "Si1–H3": 1.5, "Si1–H4": 1.5}, "bader_charge_e": -0.34, "bader_charges_e": {"Si1": 1.57, "H2": -0.59, "H3": -0.65, "H4": -0.66}, "work_function_eV": {"the_layer_alone": 4.12, "with_it": 4.17}, "wavenumbers_cm-1": "162 185 288 360 505 602 654 957 1292 1467 2058 2103", "to_the_nearest_spectators_Å": ["H4–I(l) 2.92", "H2–I(l) 3.09", "H2–I(l) 3.17"], "structure_Å": "Si1 0.00 0.00 2.11; H2 -0.66 1.44 1.74; H3 -1.00 -0.37 3.17; H4 1.20 0.36 2.94; Mo(s) 0.23 -1.44 0.00; Mo(s) -0.65 1.15 -0.13; I(l) 3.63 1.79 2.20; I(l) 0.18 4.37 2.25; I(l) -3.37 3.00 2.23"}, "doubts": ["Some of these results are doubtful; see the notes after them."], "notes_on_the_results": {"doubts": ["In rev-vdW-DF2 1 of 2 starts of SiH3* didn't stay as they were. The lowest of those became SiH2* + H*, 0.39 eV below the given state, which may be short-lived."]}, "run_times": ["a search for a fragment's layers with the learned potential PET-MAD (74 atoms): 528 s on 16 vCPUs (AMD EPYC).", "anneals by molecular dynamics, and relaxations with a learned potential, and not DFT (71 atoms): 73 s on one shared H100.", "relaxations with a learned potential, and not DFT, 2 runs (71 to 75 atoms): 1 s each on one shared H100.", "rev-vdW-DF2 relaxation of a slab in our DFT code, 6 runs (71 to 75 atoms): 49 to 151 s each on 16 vCPUs (AMD EPYC, Intel Xeon).", "rev-vdW-DF2 single point on a slab in our DFT code, with a search for lower electronic states, 3 runs (71 to 75 atoms): 50 to 446 s each on 16 vCPUs (AMD EPYC, Intel Xeon).", "a search for a fragment's poses with the learned potential PET-MAD (68 atoms): 80 s on 16 vCPUs (AMD EPYC).", "a search for a fragment's poses among spectators with the learned potential PET-MAD (75 atoms): 198 s on 16 vCPUs (Intel Xeon).", "r²SCAN+rVV10 single point on a slab in our DFT code, with a search for lower electronic states, 2 runs (71 to 75 atoms): 153 to 333 s each on 16 vCPUs (AMD EPYC, Intel Xeon).", "optB88-vdW single point on a slab in our DFT code, with a search for lower electronic states, 2 runs (71 to 75 atoms): 46 to 47 s each on 16 vCPUs (AMD EPYC).", "RPBE single point on a slab in our DFT code, with a search for lower electronic states, 2 runs (71 to 75 atoms): 42 to 139 s each on 16 vCPUs (AMD EPYC, Intel Xeon).", "rev-vdW-DF2 force constants of an adsorbate by finite differences in our DFT code (75 atoms): 987 s on 16 vCPUs (Intel Xeon)."]}